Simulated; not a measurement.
{"formula": "BiMnSn2Se5", "space_group": "Cmc2_1", "property": "magnetic ground state among collinear orders", "method": {"name": "r²SCAN+rVV10", "program": "dft", "known_error": "On metals of V to Ni other than oxides and halides in our tests, it told rightly whether a magnet has a net moment or is an antiferromagnet in 82 of 96, made strong magnets' net moments 14% too large on average, and gave moments to 13 of 22 that have no magnetic order. Its competing phases and elements may have used any of our builds. Put on one zero, their energies agreed within 0.13 meV per atom in nine of ten, but about one magnetic run in fifty ended in another state."}, "notes": ["The moments are spins alone, and a site's is that within a sphere whose radius is about 0.4 of its atom's shortest bond.", "A label such as Se1 counts that element's sites, in the structure's order.", "The values with spin–orbit coupling rest on a further run, with no atom moved and the spins started along c. All the others leave it out.", "The polarisation is averaged over about 0.1 eV.", "Moments that are too large can reverse the polarisation's sign, as they do in iron.", "In our tests, without rVV10, r²SCAN made most magnetic metals' net moments too large, a few by over half. A weak moment can be several times too large, and even a large one may not be real.", "Without a U, r²SCAN+rVV10 can turn an insulating sulfide or selenide with moments into a metal, as r²SCAN did GaV₄S₈ in our tests, though most such metals had no gap in HSE06 either."], "caution": "Some of these results are doubtful; see the notes after them.", "structure": {"cell": {"a": 4.079, "b": 18.445, "c": 12.831}, "sites": [["Bi", "4a", 0, 0.2032, 0], ["Mn", "4a", 0, 0.431, 0.3331], ["Sn", "4a", 0, 0.09, 0.3092], ["Sn", "4a", 0, 0.1434, 0.6547], ["Se", "4a", 0, 0.0321, 0.9369], ["Se", "4a", 0, 0.2895, 0.659], ["Se", "4a", 0, 0.2987, 0.3356], ["Se", "4a", 0, 0.354, 0.0029], ["Se", "4a", 0, 0.4764, 0.6967]], "relaxed_in": "r²SCAN+rVV10", "starting_structure": "a calculated one from the Alexandria database"}, "values": {"magnetic_order": "ferromagnetic", "kind_of_order_is_decided_in_this_method": true, "net_moment_μB_per_formula_unit": 4.05, "magnetisation_T": 0.2, "site_moments_μB": {"Mn": 3.9, "Se1": -0.03, "Se2": -0.04, "Se3": -0.05, "Se5": -0.05}, "spin_polarisation_at_fermi_level_percent": 81, "with_spin_orbit": {"sizes_of_spin_moments_μB": {"Mn": 3.9}, "net_spin_moment_μB_per_formula_unit": 4.05}, "without_it_on_the_same_k_points": {"sizes_of_spin_moments_μB": {"Mn": 3.9}, "net_spin_moment_μB_per_formula_unit": 4.05}, "list_of_orders": [{"order": "parallel spins", "energy_meV_per_magnetic_atom": 0}, {"order": "spins opposed in none of the Mn–Mn pairs at 4.08 Å, half at 6.90 Å and none at 9.45 Å", "energy_meV_per_magnetic_atom": 9.2}, {"order": "spins opposed in none of the Mn–Mn pairs at 4.08 Å, none at 6.90 Å and all at 9.45 Å", "energy_meV_per_magnetic_atom": 10.9}, {"order": "spins opposed in none of the Mn–Mn pairs at 4.08 Å, half at 6.90 Å and all at 9.45 Å", "energy_meV_per_magnetic_atom": 15.5}, {"order": "spins opposed in all of the Mn–Mn pairs at 4.08 Å, all at 6.90 Å and half at 9.45 Å", "energy_meV_per_magnetic_atom": 16.9}]}, "ground_state": {"method": "r²SCAN+rVV10", "program": "dft", "energy_above_hull_meV_per_atom": 101}, "notes_on_the_results": {"notes": ["By their coarse meshes of k-points, the list's energies can be several meV off.", "This is the lowest state found from ten collinear starts. The list's distances and energies, per Mn, are from rougher runs with fewer k-points, on the structure relaxed from parallel spins. With the two compared states relaxed and with the full k-points, the best other state lies 10.8 meV per Mn higher. The list leaves out further states, from +16.1 up.", "It isn't a half-metal: the minority spin has a gap of 0.98 eV, but the Fermi level lies 0.18 eV below it."]}}